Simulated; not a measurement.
{"formula": "NiRhPt", "space_group": "Cm", "property": "relaxed structure and formation energy", "method": {"name": "r²SCAN", "program": "dft", "known_error": "On magnetic metals in our tests, it missed measured formation enthalpies by 0.08 eV per atom and volumes by 2% on average. Its competing phases and elements may have used any of our builds. Put on one zero, their energies agreed within 0.13 meV per atom in nine of ten, but about one magnetic run in fifty ended in another state."}, "notes": ["A learned potential took the relaxation's first steps, and DFT finished it. No distortion of lower symmetry was looked for, except any that an order of spins or orbitals brings, so the crystal may be unstable against one.", "The values with spin–orbit coupling rest on a further run, with no atom moved and the spins started along c. All the others leave it out.", "The hull is built from a list of measured and predicted phases of these elements, in the same method. Most of those were relaxed by a learned potential and then loosely by DFT, which in a few left the potential's cell as it was.", "In our tests the cohesive energies of 22 transition metals missed by 0.4 eV per atom on average, and a compound carries its elements' errors in proportion.", "The states at the Fermi level are averaged over about 0.1 eV.", "A label such as Ni1 counts that element's sites, in the structure's order.", "The formation energy is relative to ferromagnetic fcc Ni, fcc Rh and fcc Pt.", "Our list of phases has no other structure of this formula, so none was compared.", "The magnetic orders were compared without spin–orbit coupling, which is strong on Rh, and can change which is lowest.", "r²SCAN can give a metal moments that are too large, or that the real one lacks, and can choose the wrong order."], "structure": {"cell": {"a": 8.402, "b": 3.78, "c": 5.331, "beta": 107.64}, "sites": [["Ni", "2a", 0, 0, 0], ["Ni", "2a", 0.3331, 0, 0.6679], ["Rh", "2a", -0.0001, 0, 0.5048], ["Rh", "2a", 0.6691, 0, 0.3416], ["Pt", "2a", 0.3374, 0, 0.1669], ["Pt", "2a", 0.6626, 0, 0.8349]], "relaxed_in": "r²SCAN", "before_relaxation": {"source": "a calculated one from the Alexandria database", "space_group": "Cm", "cell": {"a": 8.469, "b": 3.814, "c": 5.372, "beta": 107.6}, "sites": [["Ni", "2a", 0, 0, 0], ["Ni", "2a", 0.3346, 0, 0.6693], ["Rh", "2a", 0.0006, 0, 0.5046], ["Rh", "2a", 0.6699, 0, 0.3406], ["Pt", "2a", 0.3371, 0, 0.1674], ["Pt", "2a", 0.6647, 0, 0.8343]]}}, "values": {"formation_energy_eV_per_atom": -0.05, "energy_above_hull_meV_per_atom": 38, "cohesive_energy_eV_per_atom": 5.31, "band_gap_eV": 0.0, "states_at_fermi_level_per_eV_per_atom": 1.14, "unenhanced_sommerfeld_coefficient_mJ_per_K2_per_mol_of_atoms": 2.68, "density_g_per_cm3": 14.68, "volume_Å3_per_atom": 13.45, "magnetic_order": "ferromagnetic", "kind_of_order_is_decided_in_this_method": true, "net_moment_μB_per_formula_unit": 2.02, "formation_energy_with_spin_orbit_eV_per_atom": -0.05, "band_gap_with_spin_orbit_eV": 0.0, "states_at_fermi_level_with_spin_orbit_per_eV_per_atom": 1.14, "dimensions_of_bonding": 3, "is_polar": true, "nearest_neighbours_Å": {"Ni–Pt": 2.63, "Ni–Rh": 2.64, "Rh–Pt": 2.65}, "neighbours": {"Ni1": "6 Pt (2 at 2.63, 2 at 2.64 and 2 at 2.70 Å), 4 Rh (1 at 2.64, 1 at 2.69 and 2 at 2.71 Å) and 2 Ni at 2.68 Å [cuboctahedron]", "Ni2": "5 Pt (1 at 2.64, 1 at 2.65 and 3 at 2.68 Å), 5 Rh (4 at 2.65 and 1 at 2.67 Å) and 2 Ni at 2.68 Å [cuboctahedron]", "Rh1": "5 Ni at 2.64 to 2.69 Å, 3 Rh (1 at 2.65 and 2 at 2.66 Å) and 4 Pt (2 at 2.66 and 2 at 2.68 Å) [cuboctahedron]", "Rh2": "5 Pt (1 at 2.65, 1 at 2.66 and 3 at 2.69 Å), 3 Rh (1 at 2.65 and 2 at 2.66 Å) and 4 Ni (2 at 2.65 and 2 at 2.71 Å) [cuboctahedron]", "Pt1": "5 Ni at 2.64 to 2.70 Å, 5 Rh (1 at 2.66, 2 at 2.68 and 2 at 2.69 Å) and 2 Pt at 2.70 Å [cuboctahedron]", "Pt2": "6 Ni at 2.63 to 2.70 Å, 4 Rh (1 at 2.65, 2 at 2.66 and 1 at 2.69 Å) and 2 Pt at 2.70 Å [cuboctahedron]"}, "lowest_mixture_of_other_formulas": [{"formula": "NiPt", "space_group": "P4/mmm", "share_of_atoms": 0.667, "formation_energy_eV_per_atom": -0.132, "structure_is_from": "the Materials Project"}, {"formula": "Rh", "share_of_atoms": 0.333}], "energy_above_that_mixture_meV_per_atom": 38}, "run_times": {"relaxation_and_ground_state": ["The learned potential PET-OMat, first guess at the structure, which DFT may not use (6 atoms): 7 s on 4 vCPUs (AMD EPYC).", "r²SCAN single point, 20 runs (6 atoms): from 14 s (120 k-points, spin-polarised) to 72 s (576 k-points, spin-polarised, light settings) on 4 vCPUs (AMD EPYC), summing to 14 min.", "r²SCAN single point, 26 runs (spin-polarised): from 12 s (12 atoms, 288 k-points, light settings) to 72 s (12 atoms, 560 k-points) on 16 vCPUs (AMD EPYC), summing to 12 min.", "r²SCAN relaxation, 2 runs (spin-polarised): 23 s (6 atoms, 480 k-points, 4 steps) and 29 s (12 atoms, 240 k-points, 5 steps) on 16 vCPUs (AMD EPYC).", "r²SCAN single point with band energies, 2 runs (6 atoms, 1,200 k-points, spin-polarised): 36 s (bands at 381 k-points) and 45 s (bands at 380 k-points) on 16 vCPUs (AMD EPYC).", "r²SCAN single point with density of states (6 atoms, 288 k-points, 2,304-point k-mesh for the density of states, spin-polarised): 27 s on 16 vCPUs (AMD EPYC).", "r²SCAN+SOC single point with density of states (6 atoms, 288 k-points, 2,304-point k-mesh for the density of states): 1.8 min on 16 vCPUs (AMD EPYC).", "Together these used 5.2 vCPU-hours."]}}